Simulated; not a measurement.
{"formula": "Na2Cu3(SeO3)4·4H2O", "space_group": "P2_1/c", "property": "magnetic ordering temperature, exchange couplings and magnons", "method": {"name": "r²SCAN+U (U = 3 eV on Cu) fit to collinear orders' energies, with a classical Monte Carlo", "program": "The DFT code and UppASD 6.0.2", "known_error": "Our tests had too few crystals with such spins to give its error."}, "notes": ["The couplings are from the energies of collinear orders, with the relaxed crystal held. 12 runs were made, in cells of up to 132 atoms. The k-meshes have 8 to 16 points.", "The magnons are from linear spin-wave theory without anisotropy.", "Without a U, this fit gave KCuF₃ five times its measured temperature, so with spins on Cu its temperatures may be far too high.", "The Curie–Weiss temperature is much rougher than an ordering temperature, and can have the wrong sign where couplings compete.", "A coupling's neighbours are the number of such pairs that an atom of its first site has, on average.", "With the same couplings, quantum spins S would have mean-field and Curie–Weiss temperatures (S + 1)/S times as large as these classical ones.", "With a U the couplings and magnons may still be too strong. Classical spins order too low, which can hide that in the temperature.", "An element's sites are numbered as they come in the structure.", "The remaining notes are on the crystal's structure and ground state.", "In our tests on ten oxides and oxychlorides of divalent Cu, the gap in r²SCAN with a U missed measured ones by 0.4 eV on average, and was from 1.0 too narrow to 0.4 too wide.", "r²SCAN+U can choose the wrong magnetic order, or give one to a crystal that really has none."], "caution": "Some of these results are doubtful; see the notes after them.", "structure": {"cell": {"a": 5.221, "b": 8.935, "c": 15.778, "beta": 92.32}, "sites": [["Na", "4e", 0.2587, 0.1409, 0.5405], ["Cu", "2a", 0, 0, 0], ["Cu", "4e", 0.2989, 0.0675, 0.3292], ["H", "4e", 0.2062, 0.073, 0.1374], ["H", "4e", 0.2747, 0.7186, 0.9078], ["H", "4e", 0.3838, 0.7549, 0.8192], ["H", "4e", 0.446, 0.0252, 0.0865], ["Se", "4e", 0.2021, 0.7154, 0.0969], ["Se", "4e", 0.2082, 0.0417, 0.7741], ["O", "4e", 0.0088, 0.0677, 0.4052], ["O", "4e", 0.0734, 0.0587, 0.2275], ["O", "4e", 0.1261, 0.7076, 0.4993], ["O", "4e", 0.2668, 0.0581, 0.8791], ["O", "4e", 0.2775, 0.0756, 0.0794], ["O", "4e", 0.3715, 0.6752, 0.8618], ["O", "4e", 0.4163, 0.599, 0.2472], ["O", "4e", 0.4704, 0.6192, 0.0725]], "relaxed_in": "r²SCAN+U (U = 3 eV on Cu)", "starting_structure": "a measured one from the Crystallography Open Database"}, "values": {"neel_temperature_K": null, "mean_field_temperature_K": 26, "curie_weiss_temperature_K": -32, "model_keeps_the_order": true, "magnon_bandwidth_meV": 16, "fastest_magnon_speed_km_per_s": 5.1, "slowest_magnon_speed_km_per_s": 0.79, "mean_spins_with_what_they_induce_μB": {"Cu1": 1.0, "Cu2": 1.0}, "chief_couplings": [{"pair": "Cu1–Cu2", "distance_Å": 5.0, "neighbours": 2, "spins": "parallel", "J_meV": -0.9}, {"pair": "Cu1–Cu2", "distance_Å": 5.4, "neighbours": 2, "spins": "parallel", "J_meV": 0.06}, {"pair": "Cu1–Cu2", "distance_Å": 5.9, "neighbours": 2, "spins": "opposed", "J_meV": -2.38}, {"pair": "Cu2–Cu2", "distance_Å": 5.22, "neighbours": 2, "spins": "opposed", "J_meV": -2.98}]}, "ground_state": {"method": "r²SCAN+U", "program": "dft", "energy_above_hull_meV_per_atom": 0, "magnetic_order": "antiferromagnetic"}, "notes_on_the_results": {"notes": ["They are fitted to E = −Σ J e·e over pairs of unit vectors, so a positive J favours parallel spins. There are 7 couplings, out to 5.9 Å, which take in those of longer bonds. Of the couplings, 3 are too small to tell from none, and taken as none. The fit misses the energies by 0.02 meV per spin, where those energies span 7.2 meV per spin.", "All of one atom's couplings add up to: Cu1 +3.09, Cu2 +7.51 meV. In such a sum each counts as positive where it favours this order. In the model, parallel spins lie 7.2 meV per spin above this order, with the structure held.", "In the model this order is stable against every small turn, so no spiral, canting or other order lies lower.", "In a classical Monte Carlo (UppASD) it orders at 5.6 K, against 26 K in mean field. Many other orders have almost the same energy, and the order in which the simulated sample began may only be frozen in, so the Monte Carlo's figure is an upper bound."]}, "run_times": {"this_property": ["r²SCAN+U single point, 12 runs (spin-polarised): from 23 s (66 atoms, 16 k-points) to 72 s (132 atoms, 8 k-points) on 16 vCPUs (AMD EPYC), summing to 7.6 min.", "UppASD, classical Heisenberg Monte Carlo temperature scan with the model's ground state and spin waves (12 spins and 32 couplings per cell, supercells of some thousands of spins): 38 s on 16 vCPUs (AMD EPYC).", "Together these used 2.2 vCPU-hours."]}}